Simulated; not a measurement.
{"formula": "LiNpMo2O8", "space_group": "C2", "property": "magnetic ground state among collinear orders", "method": {"name": "r²SCAN+U (U = 1 eV on Np and 2.7 eV on Mo)", "program": "dft", "known_error": "Our tests don't give its error for the magnetic order of a compound of Np or Pu, and it can choose the wrong order, or give one to a crystal that really has none."}, "notes": ["The moments are spins alone, and a site's is that within a sphere whose radius is about 0.4 of its atom's shortest bond.", "A label such as Mo1 counts that element's sites, in the structure's order.", "The values with spin–orbit coupling rest on a further run, with no atom moved and the spins started along c. All the others leave it out. A small change in an actinide's spin doesn't show that the coupling matters little.", "The moments on neptunium are the spins alone, without the orbital moment, which opposes the spin and is usually as large or larger. The real moments on neptunium, and their order, may be quite different, or they may vanish.", "With spin–orbit coupling a gap in r²SCAN+U is usually too narrow, so it needn't be nearer the real one than the gap without."], "caution": "Some of these results are doubtful; see the notes after them.", "values": {"magnetic_order": "ferromagnetic", "kind_of_order_is_decided_in_this_method": true, "net_moment_μB_per_formula_unit": 4.0, "magnetisation_T": 0.29, "site_moments_μB": {"Np": 3.44, "Mo1": 0.04, "Mo2": 0.04}, "with_spin_orbit": {"sizes_of_spin_moments_μB": {"Np": 3.29}, "net_spin_moment_μB_per_formula_unit": 3.88}, "without_it_on_the_same_k_points": {"sizes_of_spin_moments_μB": {"Np": 3.44}, "net_spin_moment_μB_per_formula_unit": 4.0}, "list_of_orders": [{"order": "parallel spins", "energy_meV_per_magnetic_atom": 0}, {"order": "spins opposed in half of the Np–Np pairs at 5.19 Å, none at 5.34 Å and 1/4 at 6.81 Å", "energy_meV_per_magnetic_atom": 0.3}, {"order": "spins opposed in all of the Np–Np pairs at 5.19 Å, all at 5.34 Å and none at 6.81 Å", "energy_meV_per_magnetic_atom": 0.6}, {"order": "spins opposed in all of the Np–Np pairs at 5.19 Å, all at 5.34 Å and all at 6.81 Å", "energy_meV_per_magnetic_atom": 0.8}]}, "structure": {"cell": {"a": 7.402, "b": 11.432, "c": 5.186, "beta": 133.87}, "sites": [["Li", "2a", 0, 0, 0], ["Np", "2b", 0, 0.7099, 0.5], ["Mo", "2a", 0, 0.4553, 0], ["Mo", "2b", 0, 0.1997, 0.5], ["O", "4c", 0.1512, 0.5426, 0.9107], ["O", "4c", 0.1528, 0.1178, 0.4015], ["O", "4c", 0.233, 0.3681, 0.3809], ["O", "4c", 0.2357, 0.2835, 0.8858]], "relaxed_in": "r²SCAN+U (U = 1 eV on Np and 2.7 eV on Mo)", "starting_structure": "a calculated one from the Open Quantum Materials Database"}, "ground_state": {"method": "r²SCAN+U", "program": "dft", "energy_above_hull_meV_per_atom": 36}, "notes_on_the_results": {"notes": ["By their coarse meshes of k-points, the list's energies can be several meV off.", "The crystal's relaxation moved far from the starting structure.", "The crystal's relaxation began in space group I-4 with 12 atoms in the primitive cell, and didn't keep that symmetry.", "This is the lowest state found from seven collinear starts. The list's distances and energies, per Np, are from rougher runs with fewer k-points, on the structure relaxed from parallel spins. With the full k-points, and relaxed only where that promised a gain, the best other state (spins opposed in all of the pairs at 5.19 Å, all at 5.34 Å and none at 6.81 Å) lies 0.7 meV per Np higher. The list leaves out further states, from +1.0 up.", "The electrons with a U may settle in several states, and this is the lowest that a search found in this cell. The orbitals with a U have less symmetry than the starting structure, and the atoms were free to follow. An order of f orbitals can distort a crystal far more here than it really does."]}}